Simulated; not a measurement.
{"formula": "Cs2AgPuCl6", "space_group": "Fm-3m", "property": "band gap", "method": {"name": "HSE06, without phonons or spin–orbit coupling", "program": "dft", "known_error": "We have no test on such magnets, and in our tests on four magnetic dioxides of actinides HSE06 missed the measured gap by 0.3 eV on average."}, "notes": ["Spin–orbit coupling, which is left out, splits a partly filled f shell, and may change this gap markedly.", "The remaining notes are on the crystal's structure and ground state.", "A partly filled 5f shell has several states in r²SCAN, and a calculation can end in one that is up to 0.1 eV per atom above the lowest, with another gap and another ranking of the magnetic orders.", "r²SCAN puts the filled 5f levels of plutonium too high and the empty ones too low, so the real gap may be much wider than r²SCAN's, as it was by 1.5 to 2 eV in our tests of three dioxides.", "r²SCAN+rVV10 can choose the wrong magnetic order, or give one to a crystal that really has none."], "caution": "The crystal's structure or ground state is in some doubt; see the notes after the results.", "structure": {"cell": {"a": 10.76}, "sites": [["Cs", "8c", 0.25, 0.25, 0.25], ["Ag", "4a", 0, 0, 0], ["Pu", "4b", 0.5, 0.5, 0.5], ["Cl", "24e", 0.2497, 0, 0]], "relaxed_in": "r²SCAN+rVV10", "starting_structure": "a calculated one from the Open Quantum Materials Database"}, "values": {"band_gap_eV": 3.36, "gap_type": "direct", "valence_top_at": "L", "conduction_bottom_at": "L", "least_direct_gap_eV": 3.36, "band_gap_with_spin_orbit_eV": null}, "ground_state": {"method": "r²SCAN+rVV10", "program": "dft", "energy_above_hull_meV_per_atom": 1, "band_gap_eV": 1.06, "band_gap_with_spin_orbit_eV": 0.81, "magnetic_order": "ferromagnetic", "kind_of_order_is_decided_in_this_method": false}, "notes_on_the_results": {"notes": ["Both edges belong to the majority spin.", "HSE06 was started in more than one way, since it can stay in whichever state of an open shell it begins with.", "The run that is given began from a filling of the orbitals that a search in PBEsol+U had found, with a U on the d or f orbitals in its semilocal first stage alone.", "It ends 0.7 meV per atom below the state that HSE06 reaches from r²SCAN+rVV10's moments alone, on the same structure.", "Its orbitals have less symmetry than the structure, which wasn't relaxed in that state.", "A distortion would probably widen the gap, and an edge may lie at only some of the k-points that the structure makes equivalent.", "Another state of the electrons lies only 0.7 meV per atom above this one in HSE06, and has a gap of about 3.1 eV, so the result hangs on a very small difference in energy.", "HSE06 with spin–orbit coupling isn't set up here for magnets. The change that the coupling makes in r²SCAN+rVV10 would leave a gap of 3.11 eV, but what it does to this partly filled shell there needn't hold in HSE06.", "The remaining notes are on the crystal's structure and ground state.", "The ground state's moments on plutonium are the spins alone, without the orbital moments that spin–orbit coupling brings. The real moments on plutonium, and their order, may be quite different, or they may vanish.", "The magnetic order is undecided, since the lowest states are too close to rank with confidence.", "A distortion to a lower symmetry strains the crystal by up to 0.7% and shifts atoms by up to 0.02 Å, which is averaged out in the structure that is given."]}, "run_times": {"this_property": ["HSE06 single point with band energies, 3 runs (10 atoms, 3×3×3 k-mesh, spin-polarised): from 4.2 min (bands at 7 k-points) to 19 min (bands at 3 k-points) on 16 vCPUs (Intel Xeon), summing to 31 min.", "PBEsol+U single point, 2 runs (10 atoms, 2×2×2 k-mesh, spin-polarised): 12 to 15 s each on 4 vCPUs (Intel Xeon).", "PBEsol+U search for the lowest filling of the orbitals (10 atoms, 2×2×2 k-mesh, spin-polarised, light settings): 1.8 min on 4 vCPUs (Intel Xeon).", "Together these used 8.3 vCPU-hours."]}}